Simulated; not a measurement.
{"formula": "MnSi(BO3)2", "space_group": "R-3", "property": "relaxed structure and formation energy", "method": {"name": "r²SCAN+U (U = 1.7 eV on Mn)", "program": "dft", "known_error": "On oxides and halides with a U in our tests, it missed measured formation enthalpies by 0.03 eV per atom and volumes by 1% on average. Its competing phases and elements may have used one too. Put on one zero, their energies agreed within 0.13 meV per atom in nine of ten, but about one magnetic run in fifty ended in another state."}, "notes": ["A learned potential took the relaxation's first steps, and DFT finished it. No distortion of lower symmetry was looked for, except any that an order of spins or orbitals brings, so the crystal may be unstable against one.", "The hull is built from a list of measured and predicted phases of these elements, in the same method. Most of those were relaxed by a learned potential and then loosely by DFT, which in a few left the potential's cell as it was.", "The energies of the metals with a U, and of O₂, F₂ and Cl₂, each have a shift that is fitted to measured formation enthalpies.", "Our list of phases has no other structure of this formula, so none was compared.", "Its gap is called direct or indirect in the zone of the magnetic cell, which is twice as large as the crystal's primitive cell and folds its bands.", "In our tests on oxides of divalent Mn or Ni, the gap in r²SCAN with a U was mostly too narrow, by up to 1.8 eV.", "r²SCAN+U can choose the wrong magnetic order, or give one to a crystal that really has none."], "values": {"formation_energy_eV_per_atom": -2.649, "energy_above_hull_meV_per_atom": 59, "band_gap_eV": 5.18, "gap_is_direct": true, "least_direct_gap_eV": 5.18, "density_g_per_cm3": 3.84, "volume_Å3_per_atom": 8.67, "magnetic_order": "antiferromagnetic", "kind_of_order_is_decided_in_this_method": true, "net_moment_μB_per_formula_unit": 0.0, "dimensions_of_bonding": 3, "is_polar": false, "nearest_neighbours_Å": {"B–O": 1.37, "Si–O": 1.79, "Mn–O": 2.23}, "neighbours": {"Mn": "6 O at 2.23 Å [MnO₆ octahedron, angles 86 to 94°]", "Si": "6 O at 1.79 Å [SiO₆ octahedron]", "B": "3 O at 1.37 Å", "O": "1 B at 1.37 Å, 1 Si at 1.79 Å (B–O–Si 125°) and 1 Mn at 2.23 Å"}, "shortest_distances_of_other_pairs_Å": {"Mn–Si": 3.57}, "lowest_mixture_of_other_formulas": [{"formula": "MnB4O7", "space_group": "Pbca", "share_of_atoms": 0.6, "formation_energy_eV_per_atom": -2.604, "structure_is_from": "the Materials Project"}, {"formula": "MnSiO3", "space_group": "P-1", "share_of_atoms": 0.25, "formation_energy_eV_per_atom": -2.711, "structure_is_from": "the Materials Project"}, {"formula": "SiO2", "space_group": "P3_221", "share_of_atoms": 0.15, "formation_energy_eV_per_atom": -3.12, "structure_is_from": "the Materials Project"}], "energy_above_that_mixture_meV_per_atom": 59}, "structure": {"cell": {"a": 4.546, "c": 14.534}, "sites": [["Mn", "3a", 0, 0, 0], ["Si", "3b", 0, 0, 0.5], ["B", "6c", 0, 0, 0.2357], ["O", "18f", 0.0106, 0.3901, 0.9053]], "relaxed_in": "r²SCAN+U (U = 1.7 eV on Mn)", "before_relaxation": {"source": "a calculated one from the Open Quantum Materials Database", "space_group": "R-3", "cell": {"a": 4.554, "c": 14.408}, "sites": [["Mn", "3a", 0, 0, 0], ["Si", "3b", 0, 0, 0.5], ["B", "6c", 0, 0, 0.236], ["O", "18f", 0.0107, 0.389, 0.9061]]}}, "notes_on_the_results": {"notes": ["The lowest orders that were compared lie within 1 meV per magnetic atom of each other, so in this method the crystal would order only below about 10 K, if at all, unless other pairs of spins couple more strongly.", "Through its 6 O, Mn shares corners with 6 Si and 6 B. Through its 6 O, Si shares corners with 6 Mn and 6 B. Through its 3 O, B shares corners with 3 Mn and 3 Si.", "The formation energy is relative to Mn's fitted energy, diamond Si, α-rhombohedral B and O₂'s fitted energy.", "Occupations of the d shells' natural orbitals, out of 1 for each spin, with U = 1.7 eV on Mn: Mn, majority 1.00 × 3, 0.99 × 2 and minority 0.08 × 2, 0.02, 0.01 × 2."]}, "run_times": {"relaxation_and_ground_state": ["The learned potential PET-OMat, first guess at the structure, which DFT may not use (10 atoms): 7 s on 4 vCPUs (Intel Xeon).", "r²SCAN+U single point, 5 runs (spin-polarised): from 6 s (10 atoms, 128 k-points, light settings) to 15 s (10 atoms, 448 k-points) on 4 vCPUs (AMD EPYC), summing to 43 s.", "r²SCAN+U single point, 4 runs (spin-polarised): from 6 s (20 atoms, 64 k-points, light settings) to 23 s (20 atoms, 256 k-points) on 16 vCPUs (AMD EPYC), summing to 46 s.", "r²SCAN+U relaxation (10 atoms, 100 k-points, spin-polarised, 6 steps): 13 s on 4 vCPUs (AMD EPYC).", "r²SCAN+U single point with band energies, 3 runs (20 atoms, 256 k-points, spin-polarised): from 21 s (bands at 54 k-points) to 37 s (bands at 217 k-points) on 16 vCPUs (AMD EPYC), summing to 79 s.", "Together these used 38 vCPU-minutes."]}}